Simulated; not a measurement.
{"formula": "SrAgGe2O6", "space_group": "C2/c", "property": "effective masses", "method": {"name": "r²SCAN without spin–orbit coupling or phonons, as the bare bands' conductivity masses, averaged over each edge's carriers at 300 K", "program": "The DFT code and BoltzTraP2 26.3.1"}, "notes": ["A carrier's mass is the harmonic mean over directions.", "The distance to the next band is the least at one k-point, among the states within 0.1 eV of the edge.", "The moments are held in their order, which a real crystal may have lost at 300 K. Another order, even of nearly the same energy, can halve or double a heavy mass.", "The remaining notes are on the crystal's structure and ground state.", "r²SCAN can choose the wrong magnetic order, or give one to a crystal that really has none."], "caution": "Some of these results are doubtful; see the notes after them.", "values": {"electron_mass_mₑ": 11, "electron_masses_by_direction_mₑ": {"at 9° from the normal to the bc plane": 7.8, "at 9° from c": 12, "along b": 17}, "electron_density_of_states_mass_mₑ": 6.5, "effective_density_of_conduction_states_at_300_K_per_cm3": 4.1e+20, "distance_to_the_next_conduction_band_of_its_spin_eV": 0.0, "hole_mass_mₑ": 6.6, "hole_masses_by_direction_mₑ": {"along b": 4.8, "at 10° from a": 5.2, "at 10° from the normal to the ab plane": 20}, "hole_density_of_states_mass_mₑ": 7.2, "effective_density_of_valence_states_at_300_K_per_cm3": 4.9e+20, "distance_to_the_next_valence_band_of_its_spin_eV": 0.0}, "structure": {"cell": {"a": 11.08, "b": 10.183, "c": 5.785, "beta": 110.58}, "sites": [["Ag", "4e", 0, 0.2261, 0.25], ["Sr", "4e", 0, 0.6108, 0.25], ["Ge", "8f", 0.2085, 0.0815, 0.6715], ["O", "8f", 0.1245, 0.2293, 0.6195], ["O", "8f", 0.1256, 0.4113, 0.1928], ["O", "8f", 0.1499, 0.0164, 0.3655]], "relaxed_in": "r²SCAN", "starting_structure": "a calculated one from the Alexandria database"}, "ground_state": {"method": "r²SCAN", "program": "dft", "energy_above_hull_meV_per_atom": 94, "magnetic_order": "antiferromagnetic"}, "notes_on_the_results": {"notes": ["The gap of these bands, 0.71 eV, is well under HSE06's, 1.97, so their edges may be other states than the real ones, or have other shapes.", "The magnetic cell is twice as large as the crystal's primitive cell. That folds the bands, so the next band can be the same one, brought from another wavevector.", "The remaining notes are on the crystal's structure and ground state.", "Without a U, the gap in r²SCAN of a compound with moments on an open d shell can be several times too narrow."], "on_the_method": {"known_error": "We have no test on magnets or on bands as narrow as its electrons' and holes', whose masses depend strongly on the functional, and whose real carriers often hop as small polarons."}}, "run_times": {"this_property": ["r²SCAN single point with band energies, 8 runs (40 atoms, 72 k-points, spin-polarised): from 30 s (bands at 1 k-point) to 2.9 min (bands at 160 k-points) on 16 vCPUs (AMD EPYC), summing to 16 min.", "BoltzTraP2, band interpolation and Boltzmann transport (40 atoms, 12 bands, 276 irreducible k-points): 3 s on 4 vCPUs (Intel Xeon).", "Together these used 4.2 vCPU-hours."]}}